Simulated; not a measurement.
{"material": "amorphous SiO₂/largely crystalline HfO₂ with an oxide layer of Ra", "family": "dipole layers between amorphous silica and largely crystalline hafnia", "design": {"dopant": "Ra", "codopant": null, "share": 50}, "added_cations_1e14_per_cm2": {"Ra": 7.26}, "method": "Learned potentials made this structure. NEP89 quenched the two films, and PET-MAD relaxed them, and then, with every mass set to 25 u, melted the middle of the stack at 5000 K, held it at 3200 K for 4.5 ps, cooled it to 1400 K in 9 ps and then to 100 K, and relaxed it. r²SCAN at 500 eV (PAW, Γ point, dipole correction) then relaxed it for up to 12 steps, towards 0.12 eV/Å. Atoms tagged 0 stayed where the potentials put them, and those tagged 2 moved as one body. The undoped stacks' and crystalline oxides' values were calculated beforehand in the DFT code, with the same PAW files. A threshold shift is the vacuum step of a blank, which is the same stack with a layer of HfO₂, less this stack's.", "check_against_measurements": "This method missed its check: for six elements, differences between mean shifts were 0.32 V off, where 0.25 was allowed and predicting no change gives 0.44. That supports a large change's direction, and not its size. The other quantities are unchecked. No measured shift was compared for Ra.", "limits": "There is no silicon channel, gate metal or fixed charge, and the layer was put at the interface by hand. The potentials have no explicit long-range electrostatics. PET-MAD's energies favour large dipoles more than r²SCAN's do, so it probably exaggerates differences between layers. The slab's free faces can set its gap. The melt's height is fixed by an assumed volume for each oxide, which the added thickness mostly repeats.", "note": "This is one small glass. Its step scatters from glass to glass by 0.6 to 1.2 V, depending on the layer, so only the mean of many is a prediction. A state's shares are as the DFT code divides it among the atoms, and another division would give other shares.", "zero_of_the_shifts": "The blank only adds HfO₂ to HfO₂, which should shift nothing, yet its vacuum step lies 0.26 ± 0.05 V from that of the stack with no layer, for an unknown cause. So the zero of these shifts is unsure by about that much, and those from the blank were mostly more negative than the measured ones.", "threshold_shift_of_all_cells_V": {"mean": -1.057, "standard_error": 0.083, "cells": 127, "mean_from_the_stack_with_no_layer": -0.793}, "r2SCAN": {"vacuum_step_hafnia_less_silica_eV": -0.9, "slab_gap_eV": 3.991, "highest_filled_state_shares": {"O": 0.95, "Si": 0.05, "Hf": 0.0, "Ra": 0.01}, "lowest_empty_state_shares": {"O": 0.63, "Si": 0.05, "Hf": 0.15, "Ra": 0.17}, "threshold_shift_V": -0.924, "largest_force_left_eV_per_angstrom": 1.977, "dopants": {"Ra": {"effective_coordination_number": 5.76, "oxygen_bond_angstrom": 2.788, "share_of_its_oxygens_on_Si": 0.46, "share_of_its_oxygens_on_Hf": 0.65}}, "Si_O_Si_bridges": 42, "oxygens_on_one_Si": 11, "O_O_bonds": 0}, "structure_from_the_learned_potentials": {"cell_angstrom": [10.5, 10.5, 30.0], "elements": "O Si O O O O O O Si Si O O O Si O O O Si O O Si O O O Si Si O Si Si Si Si O O O O O O Si Si O Si O Si O O O O O Si Si O O O Si O O O Si O O Si O Si O O Si Si O O O O O Hf O O O Hf O O O O O O O O O Hf O Hf O O O O O O O Hf O O O O O Hf O Hf O O O Hf O Hf Hf Hf O O O Hf O Hf Hf O O O Hf Hf O Hf O Hf O O Hf O O O Hf O Hf Hf Hf O Hf O O Ra Ra O O O O O O Ra Ra Ra Ra Ra O Ra O", "tags": "1100001100011111010100011011000110001000100101011100010010010101011010002121112222112222121221221112211112122222121211112112212221221111121221111111111111111111", "positions_angstrom": [[9.367, 4.97, 9.866], [0.776, 1.212, 9.416], [7.84, 9.416, 5.772], [8.157, 5.403, 7.562], [1.144, 0.239, 6.019], [3.814, 4.537, 5.76], [5.996, 9.179, 10.84], [6.443, 0.929, 9.881], [5.002, 1.686, 6.295], [2.759, 5.348, 6.722], [5.724, 2.92, 5.549], [5.483, 1.042, 15.566], [4.024, 10.045, 9.472], [2.662, 9.361, 9.993], [6.313, 8.705, 13.542], [4.638, 4.856, 15.153], [7.448, 3.324, 9.07], [7.904, 5.616, 12.582], [1.737, 1.59, 8.141], [2.465, 7.873, 10.29], [8.158, 5.497, 5.934], [0.932, 2.723, 5.821], [3.029, 6.828, 6.141], [9.211, 4.864, 13.11], [9.19, 8.451, 11.769], [9.995, 9.21, 8.825], [0.843, 8.424, 15.339], [6.428, 1.4, 14.273], [6.322, 9.556, 6.338], [4.019, 7.942, 6.756], [8.679, 4.283, 8.612], [5.127, 5.748, 10.159], [8.333, 7.093, 12.035], [1.177, 5.092, 6.621], [6.14, 9.698, 7.956], [0.122, 8.522, 5.776], [10.363, 8.615, 12.881], [4.744, 5.787, 8.618], [5.435, 4.437, 6.003], [9.903, 0.354, 8.874], [5.531, 4.506, 13.9], [5.652, 0.36, 5.678], [0.051, 3.935, 6.399], [7.117, 4.662, 11.49], [9.838, 3.474, 7.794], [5.199, 3.176, 10.234], [8.956, 8.503, 7.812], [1.599, 0.018, 10.278], [1.189, 8.031, 13.748], [6.162, 2.366, 9.19], [4.578, 7.365, 8.193], [5.369, 8.294, 5.925], [9.338, 4.465, 5.445], [6.548, 9.682, 12.317], [8.583, 6.984, 5.534], [2.973, 9.179, 6.666], [0.496, 2.4, 10.403], [1.333, 9.26, 6.623], [5.412, 1.902, 7.84], [4.698, 4.547, 12.469], [9.041, 8.372, 6.19], [6.063, 0.692, 12.805], [1.845, 1.586, 6.521], [8.212, 9.734, 12.036], [5.596, 4.886, 7.565], [5.554, 4.494, 11.093], [5.671, 10.036, 9.487], [3.397, 1.702, 6.112], [9.812, 8.496, 10.272], [3.217, 5.222, 8.305], [0.969, 8.95, 8.18], [6.674, 5.241, 5.305], [6.49, 7.77, 24.269], [3.467, 4.517, 18.684], [10.446, 6.032, 24.642], [0.077, 7.12, 18.418], [0.13, 5.025, 14.721], [9.245, 2.983, 21.004], [2.388, 9.528, 24.69], [5.193, 9.52, 24.639], [2.707, 4.273, 22.866], [10.488, 4.284, 22.679], [6.608, 9.935, 20.075], [3.03, 0.056, 18.554], [2.389, 6.022, 24.684], [7.963, 0.774, 22.878], [6.489, 0.771, 24.266], [7.635, 9.524, 24.695], [0.509, 4.038, 20.635], [10.494, 0.775, 22.682], [9.069, 5.358, 15.94], [10.439, 2.535, 24.633], [2.713, 0.773, 22.874], [3.208, 9.973, 16.053], [5.244, 7.765, 22.681], [7.966, 7.778, 22.885], [4.743, 0.11, 17.253], [5.308, 1.536, 18.549], [0.56, 3.184, 14.395], [5.236, 4.27, 22.673], [2.383, 2.527, 24.684], [6.073, 5.227, 19.8], [5.539, 0.992, 20.56], [8.999, 8.741, 20.249], [4.514, 4.193, 20.429], [10.496, 7.789, 22.69], [1.364, 5.926, 20.353], [7.96, 4.279, 22.873], [3.827, 6.022, 23.156], [7.63, 2.524, 24.684], [9.078, 6.028, 23.169], [1.239, 4.276, 24.262], [1.891, 5.77, 18.238], [5.242, 0.766, 22.678], [1.29, 2.234, 20.234], [5.192, 6.016, 24.634], [7.565, 8.708, 18.763], [0.303, 4.336, 18.634], [0.134, 7.643, 20.463], [1.696, 9.242, 17.046], [5.188, 2.523, 24.631], [1.378, 5.212, 16.372], [8.389, 9.885, 17.568], [1.245, 7.778, 24.272], [1.24, 0.777, 24.267], [3.803, 5.813, 21.146], [3.829, 9.523, 23.161], [7.635, 6.021, 24.694], [9.073, 2.528, 23.159], [5.72, 8.97, 17.574], [10.445, 9.536, 24.653], [3.823, 2.524, 23.155], [3.842, 2.279, 20.988], [6.472, 2.762, 20.719], [1.207, 9.36, 20.348], [9.254, 5.632, 17.848], [0.578, 0.318, 17.268], [6.485, 4.272, 24.261], [2.347, 0.494, 20.401], [9.082, 9.528, 23.173], [2.714, 7.776, 22.877], [7.729, 4.356, 20.541], [3.968, 9.982, 21.04], [9.196, 5.828, 20.94], [4.383, 7.665, 14.863], [9.336, 2.233, 12.373], [2.68, 7.568, 17.836], [6.733, 5.663, 13.759], [8.233, 4.061, 18.644], [6.248, 3.04, 14.043], [2.595, 8.537, 13.292], [7.696, 6.839, 18.073], [6.07, 3.855, 17.166], [8.561, 9.116, 15.217], [1.903, 2.429, 16.454], [4.538, 7.766, 19.809], [9.416, 0.986, 19.248], [1.05, 6.398, 13.571], [1.23, 5.419, 10.604], [7.964, 1.085, 14.557]]}, "structure_after_r2SCAN": {"cell_angstrom": [10.5, 10.5, 30.0], "elements": "O Si O O O O O O Si Si O O O Si O O O Si O O Si O O O Si Si O Si Si Si Si O O O O O O Si Si O Si O Si O O O O O Si Si O O O Si O O O Si O O Si O Si O O Si Si O O O O O Hf O O O Hf O O O O O O O O O Hf O Hf O O O O O O O Hf O O O O O Hf O Hf O O O Hf O Hf Hf Hf O O O Hf O Hf Hf O O O Hf Hf O Hf O Hf O O Hf O O O Hf O Hf Hf Hf O Hf O O Ra Ra O O O O O O Ra Ra Ra Ra Ra O Ra O", "tags": "1100001100011111010100011011000110001000100101011100010010010101011010002121112222112222121221221112211112122222121211112112212221221111121221111111111111111111", "positions_angstrom": [[9.367, 4.987, 9.84], [0.816, 1.14, 9.436], [7.84, 9.416, 5.772], [8.157, 5.403, 7.562], [1.144, 0.239, 6.019], [3.814, 4.537, 5.76], [6.19, 9.115, 10.824], [6.426, 0.896, 9.862], [5.002, 1.686, 6.295], [2.759, 5.348, 6.722], [5.724, 2.92, 5.549], [5.546, 1.277, 15.299], [4.052, 9.908, 9.743], [2.718, 9.249, 10.452], [6.471, 8.732, 13.49], [4.948, 4.682, 15.009], [7.448, 3.324, 9.07], [8.124, 5.626, 12.382], [1.737, 1.59, 8.141], [2.433, 7.706, 10.239], [8.158, 5.497, 5.934], [0.932, 2.723, 5.821], [3.029, 6.828, 6.141], [9.536, 5.043, 12.826], [9.221, 8.459, 11.684], [9.995, 9.21, 8.825], [1.384, 8.427, 14.938], [6.701, 1.403, 14.174], [6.322, 9.556, 6.338], [4.019, 7.942, 6.756], [8.679, 4.283, 8.612], [5.184, 5.738, 10.14], [8.295, 7.153, 11.874], [1.177, 5.092, 6.621], [6.14, 9.698, 7.956], [0.122, 8.522, 5.776], [10.346, 8.537, 12.824], [4.744, 5.787, 8.618], [5.435, 4.437, 6.003], [9.903, 0.354, 8.874], [5.901, 4.432, 13.778], [5.652, 0.36, 5.678], [0.051, 3.935, 6.399], [7.254, 4.641, 11.385], [9.838, 3.474, 7.794], [5.23, 3.157, 10.211], [8.956, 8.503, 7.812], [1.602, -0.06, 10.305], [1.415, 8.242, 13.299], [6.186, 2.331, 9.178], [4.578, 7.365, 8.193], [5.369, 8.294, 5.925], [9.338, 4.465, 5.445], [6.733, 9.696, 12.275], [8.583, 6.984, 5.534], [2.973, 9.179, 6.666], [0.552, 2.356, 10.393], [1.333, 9.26, 6.623], [5.412, 1.902, 7.84], [4.924, 4.495, 12.449], [9.041, 8.372, 6.19], [6.308, 0.727, 12.721], [1.845, 1.586, 6.521], [8.364, 9.813, 11.966], [5.596, 4.886, 7.565], [5.693, 4.474, 11.017], [5.689, 9.972, 9.522], [3.397, 1.702, 6.112], [9.862, 8.452, 10.226], [3.217, 5.222, 8.305], [0.969, 8.95, 8.18], [6.674, 5.241, 5.305], [6.967, 7.474, 23.786], [3.928, 4.305, 18.223], [10.923, 5.735, 24.159], [0.564, 6.975, 18.127], [0.626, 5.225, 14.38], [9.694, 2.642, 20.407], [2.865, 9.231, 24.206], [5.67, 9.223, 24.155], [3.184, 3.976, 22.382], [10.964, 3.987, 22.196], [7.268, 9.813, 19.746], [3.608, -0.193, 18.065], [2.866, 5.726, 24.2], [8.44, 0.477, 22.395], [6.966, 0.474, 23.782], [8.111, 9.228, 24.212], [0.927, 3.801, 20.146], [10.97, 0.478, 22.199], [9.603, 5.66, 15.639], [10.916, 2.238, 24.15], [3.189, 0.476, 22.391], [3.948, 9.471, 15.622], [5.72, 7.468, 22.197], [8.442, 7.481, 22.401], [5.32, -0.1, 16.837], [5.809, 1.325, 18.147], [0.969, 3.405, 13.888], [5.713, 3.973, 22.189], [2.86, 2.23, 24.201], [6.529, 4.944, 19.373], [6.051, 0.757, 20.124], [9.64, 8.528, 20.281], [4.944, 3.969, 19.999], [10.972, 7.492, 22.206], [1.85, 5.646, 19.964], [8.436, 3.982, 22.389], [4.304, 5.725, 22.672], [8.107, 2.228, 24.201], [9.554, 5.731, 22.685], [1.716, 3.98, 23.779], [2.383, 5.613, 17.819], [5.719, 0.47, 22.194], [1.767, 2.043, 19.664], [5.669, 5.719, 24.151], [8.513, 8.757, 18.646], [0.704, 4.234, 18.136], [0.817, 7.486, 20.098], [2.294, 9.243, 16.649], [5.665, 2.226, 24.148], [1.95, 5.189, 15.89], [9.676, 9.625, 17.472], [1.722, 7.481, 23.789], [1.716, 0.48, 23.784], [4.311, 5.629, 20.666], [4.305, 9.227, 22.678], [8.112, 5.724, 24.21], [9.549, 2.231, 22.676], [6.758, 9.136, 17.094], [10.922, 9.239, 24.17], [4.3, 2.227, 22.671], [4.277, 2.02, 20.524], [6.883, 2.544, 20.358], [1.815, 9.146, 19.831], [9.657, 5.619, 17.568], [1.585, 0.554, 16.374], [6.962, 3.975, 23.777], [2.856, 0.318, 19.873], [9.558, 9.231, 22.69], [3.19, 7.479, 22.394], [8.195, 4.041, 20.102], [4.48, 9.737, 20.53], [9.646, 5.484, 20.468], [4.298, 7.371, 14.034], [9.475, 2.251, 12.432], [3.166, 7.391, 17.488], [7.022, 5.641, 13.646], [8.619, 3.97, 18.119], [6.744, 3.034, 13.833], [2.543, 9.106, 12.515], [8.206, 6.92, 17.96], [6.389, 3.602, 16.924], [8.655, 8.626, 15.237], [2.972, 2.48, 15.3], [5.343, 7.527, 19.283], [10.151, 1.654, 17.615], [1.603, 6.591, 13.124], [1.248, 5.223, 10.552], [8.136, 0.978, 14.686]]}, "run_times": ["melt and quench of 2 cells with the learned potential PET-MAD, 64 runs (160 atoms): 1,939 to 7,159 s each on 4 vCPUs (AMD EPYC, Intel Xeon).", "r²SCAN relaxation, 127 runs (160 atoms): 325 to 2,593 s each on 16 vCPUs (AMD EPYC, Intel Xeon).", "HSE06 single point, 4 runs (160 atoms): 514 to 801 s each on 16 vCPUs (AMD EPYC, Intel Xeon)."]}